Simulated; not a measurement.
{"property": "XPS core-level shifts at a defect", "host": "β-Ga₂O₃", "formula": "Ga2O3", "space_group": "C2/m", "defect": "Be on a site of Ga next to Ge on a site of Ga", "symbol": "Be_Ga–Ge_Ga(0)", "charge": 0, "series": ["Core-level shifts of Be in β-Ga₂O₃", "Core-level shifts of Ge in β-Ga₂O₃", "Core-level shifts of the host's atoms around a guest on a site of Ga next to Ge on a site of Ga in β-Ga₂O₃"], "method": "Every value is calculated by DFT, and not measured, in the plane-wave PAW program VASP 6.6.1. The cell has 170 sites, on a lattice from r²SCAN in our DFT code, with one mean-value k-point, a cutoff of 410 eV, a finer grid for the density than usual and the PAW files Be_GW, Ga_d_GW, Ge_d_GW and O. The start is the lowest state of this charge in an earlier search of many sites, shapes and spins, in r²SCAN and HSE06. Its relaxation is in the meta-GGA r²SCAN, as a closed shell. That state's bonds, charges and core levels are used to choose at most three atoms, within 5.5 Å of the defect. On that structure, r²SCAN, the screened hybrid HSE06 and the GGA PBEsol give each one's binding energy as the difference of two total energies (ΔSCF), without and with a whole core hole. Its electron leaves the cell, the valence electrons relax, and the atoms and the other core electrons are held. The hole has no spin, and there is no spin–orbit coupling. Such an energy holds a constant of the PAW file, so only its shift is given, from a reference in the same supercell. Our own code aligns each cell with the perfect one by its far atoms' core levels, and takes out the potential of a charged defect's images, as Kumagai and Oba's point charges (Phys. Rev. B 89, 195205) in the crystal's calculated static permittivity. Bader charges are from critic2, with the smooth valence density summed in the whole density's basins, so they can differ from all-electron ones. The warm-ups start from neutral atoms' density, which in a charged cell draws a harmless warning from VASP's mixer (BRMIX).", "definitions": "A positive shift is to a higher binding energy. It's that between two peaks of one sample, with one Fermi level, in the limit of few defects. A defect that moves the Fermi level also moves all the peaks together, which isn't counted. A charged defect's own potential is counted, with no screening by free carriers or by a nearby defect of the other sign. The initial-state part is from the Kohn–Sham core level in the ground state, and the screening part is the rest, which is negative where the electrons screen the hole better than at the reference. The final state is the one that an SCF with a closed shell reached, and there are no satellites, widths or intensities. Few atoms lie beside a dilute defect, so a shift doesn't show that its peak could be seen. A small v is a vacancy.", "lab_check": "This method missed its lab check, whose mark was a mean miss of 25%. On 36 shifts of a host's atom with one or two known bonds changed, r²SCAN's mean miss was 0.63 eV, or 56% of the measured shifts' mean size (59% in HSE06 and 52% in PBEsol). Of the 34 that were measured at 0.3 eV or more, it gave 33 the right sign and 1 almost no shift, but it gave the smaller shift of Si–H in silicon the wrong sign. All are lines of O, C, Si, Ge or As, so no metal's line was checked, and none was measured at a lone defect in a bulk crystal. They are of the same bond at a surface, at an interface or in a film, where its strain, screening and charge differ. Our shift was too large in 13 of the 14 where our defect was charged (mostly O–H), and too small in 15 of the 22 where it was neutral. On 6 shifts between two forms of a guest, mostly in heavily doped or implanted samples, r²SCAN's mean miss was 2.55 eV (89%), with every sign right. Most of that miss is from two shifts in SiO₂ between forms of opposite charge, which it made about 2.5 times too large.", "known_error": "In our tests in r²SCAN, a cell about twice as large moved 35 shifts at 16 charged defects by a mean 0.02 eV (1.5% of their mean size) and at most 0.08, and 12 shifts at 6 neutral ones by a mean 0.04 eV (6%) and at most 0.15, at a deep defect in silicon. A cutoff of 600 eV with harder PAW files for the light elements moved 20 shifts by a mean 0.01 eV (0.7%). Like atoms' core levels in the perfect cells differ by up to 0.04 eV, and mostly by under 0.01, so a shift of under 0.1 eV means little. Searching 61 defects again, with three times the random moves, found a lower state at 7 of their 183 stable charges (4%).", "notes": ["For Be 1s, r²SCAN's initial-state shifts are rough, and so are its screening parts. The whole shifts aren't affected."], "lines": [{"line": "Be 1s", "atom": "Be1", "which": "the defect's own Be", "neighbours_in_r²SCAN": "4 O at 1.64 to 1.78 Å", "Bader_charge_in_r²SCAN_e": 1.75, "against": "the line of Be_Ga(-1) in the same crystal", "shift_eV": {"r²SCAN": 0.57, "HSE06": 0.58, "PBEsol": 0.55}, "agreement_between_methods": "The three methods agree on the sign. They span 0.03 eV, or 5% of their mean size.", "parts_in_r²SCAN_eV": {"initial_state": 0.59, "screening": -0.02}, "alignment_and_images_included_in_r²SCAN_eV": 0.28, "reference_sites_in_r²SCAN": [{"neighbours": "4 O at 1.65 to 1.83 Å", "Bader_charge_e": 1.74}]}, {"line": "Ge 2p", "atom": "Ge2", "which": "the defect's own Ge", "neighbours_in_r²SCAN": "4 O at 1.76 to 1.79 Å", "Bader_charge_in_r²SCAN_e": 2.44, "against": "the line of Ge_Ga(+1) in the same crystal", "shift_eV": {"r²SCAN": -0.43, "HSE06": -0.44, "PBEsol": -0.41}, "agreement_between_methods": "The three methods agree on the sign. They span 0.03 eV, or 7% of their mean size.", "parts_in_r²SCAN_eV": {"initial_state": -0.45, "screening": 0.02}, "alignment_and_images_included_in_r²SCAN_eV": -0.36, "reference_sites_in_r²SCAN": [{"neighbours": "4 O at 1.76 to 1.78 Å", "Bader_charge_e": 2.44}]}, {"line": "O 1s", "atom": "O5", "which": "the O whose bonds the defect changes most, or one of several such, which is on or near a site of its own, 1.7 Å from the nearest part of the defect", "neighbours_in_r²SCAN": "1 Be at 1.73 Å, 1 Ge at 1.76 Å and 1 Ga at 2.00 Å", "Bader_charge_in_r²SCAN_e": -1.36, "against": "the line of O on the same kind of site in the perfect crystal", "shift_eV": {"r²SCAN": 0.26, "HSE06": 0.26, "PBEsol": 0.24}, "shift_from_the_mean_line_of_all_its_sites_eV": {"r²SCAN": 0.38, "HSE06": 0.39, "PBEsol": 0.35}, "agreement_between_methods": "The three methods agree on the sign. They span 0.02 eV, or 8% of their mean size.", "parts_in_r²SCAN_eV": {"initial_state": 0.2, "screening": 0.06}, "alignment_and_images_included_in_r²SCAN_eV": -0.07, "reference_sites_in_r²SCAN": [{"share": 0.33, "neighbours": "4 Ga at 1.87 to 2.08 Å", "Bader_charge_e": -1.31, "shift_from_the_mean_eV": 0.1}, {"is_this_atom's": true, "share": 0.33, "neighbours": "3 Ga at 1.84 to 1.94 Å", "Bader_charge_e": -1.3, "shift_from_the_mean_eV": 0.12}, {"share": 0.33, "neighbours": "3 Ga at 1.84 to 1.94 Å", "Bader_charge_e": -1.3, "shift_from_the_mean_eV": -0.22}]}], "structure_in_r²SCAN": {"shape": "One Be lies on a 4-fold site of Ga, with 4 O at 1.64 to 1.78 Å. One Ge lies on a 4-fold site of Ga, with 4 O at 1.76 to 1.79 Å. Those two atoms are 2.95 Å apart. The site of Ga that holds Be is of kind 1 of 2, which has 4 O at 1.84 to 1.87 Å in the perfect crystal. The site of Ga that holds Ge is of kind 1 of 2, which has 4 O at 1.84 to 1.87 Å in the perfect crystal.", "largest_force_eV_per_Å": 0.02, "triplet_above_the_closed_shell_at_this_structure_and_k_point_eV": 3.53, "nearest_and_most_shifted_atoms": {"columns": "atom, x, y and z (Å from the defect's middle), Bader charge (e), and initial-state shift (eV; Be 1s, Ga 2p, Ge 2p and O 1s) from its own site in the perfect crystal, or for one of the defect's own atoms from its reference", "rows": ["Be1 0.002 1.474 -0.005 +1.75 +0.59", "Ge2 -0.002 -1.474 0.005 +2.44 -0.45", "O3 0.911 2.804 0.290 -1.40 -0.66", "O4 -0.426 1.449 -1.611 -1.42 -0.71", "O5 0.891 0.016 0.267 -1.36 +0.20", "O6 -0.478 -1.572 -1.694 -1.29 +0.68", "O7 -1.278 1.450 1.229 -1.40 -0.66", "O8 -1.305 -1.567 1.223 -1.31 +0.45", "O9 0.920 -2.985 0.277 -1.29 +0.72", "Ga10 0.009 4.376 0.028 +1.91 -0.17", "Ga11 -0.045 -4.581 0.002 +1.91 +0.26", "Ga12 -0.150 2.930 -2.813 +1.98 -0.10", "Ga13 -0.142 0.011 -2.848 +1.99 +0.05", "Ga14 -3.157 1.460 0.584 +1.99 -0.12", "Ga15 2.801 2.941 0.622 +1.99 -0.08", "O16 3.195 -1.563 -0.534 -1.30 +0.08"]}, "references": {"Be_Ga(-1)": "One Be lies on a 4-fold site of Ga, with 4 O at 1.65 to 1.83 Å. The site of Ga that holds Be is of kind 1 of 2, which has 4 O at 1.84 to 1.87 Å in the perfect crystal.", "Ge_Ga(+1)": "One Ge lies on a 4-fold site of Ga, with 4 O at 1.76 to 1.78 Å. The site of Ga that holds Ge is of kind 1 of 2, which has 4 O at 1.84 to 1.87 Å in the perfect crystal."}, "primitive_cell_Å": ["0.0000 3.0398 0.0000", "-1.3888 0.0000 5.6410", "6.1283 -1.5199 0.0022"], "supercell_matrix": [[-2, -2, -1], [-4, 1, 0], [1, -1, -2]], "nearest_image_Å": 12.6}, "run_times": ["r²SCAN relaxation in VASP, with core levels and a triplet's single point, 3 runs (170 atoms): 1,787 to 2,054 s each on 16 vCPUs (AMD EPYC, Intel Xeon).", "r²SCAN relaxation of the perfect cell in VASP, with core levels (170 atoms): 1,010 s on 16 vCPUs (AMD EPYC).", "r²SCAN single point in VASP, and its Bader charges in critic2, 4 runs (170 atoms): 582 to 1,186 s each on 16 vCPUs (AMD EPYC).", "r²SCAN single points without a core hole and with each, in VASP, from a semilocal warm-up, 4 runs (170 atoms): 808 to 1,800 s each on 16 vCPUs (AMD EPYC).", "HSE06 single point without a core hole, in VASP, from a semilocal warm-up, 4 runs (170 atoms): 2,408 to 2,728 s each on 16 vCPUs (AMD EPYC, Intel Xeon).", "HSE06 single point with a core hole, in VASP, from a semilocal warm-up, 8 runs (170 atoms): 2,557 to 3,815 s each on 16 vCPUs (AMD EPYC, Intel Xeon).", "PBEsol single points without a core hole and with each, in VASP, from a semilocal warm-up, 4 runs (170 atoms): 457 to 1,132 s each on 16 vCPUs (AMD EPYC, Intel Xeon).", "PBEsol single point without a core hole, in VASP, from a semilocal warm-up (170 atoms): 371 s on 16 vCPUs (AMD EPYC)."]}